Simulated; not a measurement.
{"formula": "NiAsF", "space_group": "P2_1", "property": "electric field gradients and quadrupole couplings", "method": {"name": "r²SCAN", "program": "our DFT code", "known_error": "In our tests on 74 crystals, none a known magnet or with a U, 83 quadrupole couplings lay typically 10% from the measured ones, but small ones can be far off, and in four salts with nearly degenerate d orbitals Fe's Mössbauer splittings were mostly 1.6 to 3 times too large."}, "notes": ["The gradients are for atoms at rest. Vzz is the tensor's principal value of largest size. A coupling is the size of eQVzz/h, for the isotope's tabulated quadrupole moment Q (Stone, IAEA, INDC(NDS)-0833, 2021).", "The gradient at Ni is less sure than the known error says. In our repeats of gradients over 0.3 × 10²¹ V/m² that passed our other checks, our DFT code's and VASP's sizes differed by over a quarter at 17 of 48 sites of Ni and 12 of 44 of Ir, against 4% of all others.", "The gradients are those of the magnetic state, whose order, uneven filling of the orbitals or slight distortion can give a site a gradient or an asymmetry that the structure's symmetry forbids. Where it makes a site's atoms differ, the largest is given. An NQR line leaves out the hyperfine field of that order, which would split it.", "The remaining notes are on the crystal's structure and ground state.", "r²SCAN can choose the wrong magnetic order, or give one to a crystal that really has none."], "caution": "Some of these results are doubtful; see the notes after them.", "structure": {"cell": {"a": 3.45, "b": 4.258, "c": 5.874, "beta": 93.43}, "sites": [["Ni", "2a", 0.2276, 0, 0.2961], ["As", "2a", 0.298, 0.6989, 0.9624], ["F", "2a", 0.2489, 0.3189, 0.5391]], "relaxed_in": "r²SCAN", "starting_structure": "a calculated one from the Open Quantum Materials Database"}, "values": {"sites": {"Ni": {"Vzz_1e21_V_per_m2": 3.84, "asymmetry": 0.85, "isotope": "61Ni", "quadrupole_coupling_size_MHz": 15.0, "highest_NQR_line_MHz": 8.38}, "As": {"Vzz_1e21_V_per_m2": -18.3, "asymmetry": 0.94, "Vzz_axis": "at 26° to its shortest bond (to Ni)", "isotope": "75As", "quadrupole_coupling_size_MHz": 137, "highest_NQR_line_MHz": 78.1}, "F": {"Vzz_1e21_V_per_m2": -9.52, "asymmetry": 0.27}}}, "ground_state": {"method": "r²SCAN", "program": "our DFT code", "energy_above_hull_meV_per_atom": 349, "magnetic_order": "antiferromagnetic"}, "notes_on_the_results": {"notes": ["By Löwdin's projections, As's p orbital along the axis of Vzz holds 1.36 electrons, and the two across it 1.05 each on average. These counts move charge from anions to cations, so they compare only between sites with like neighbours, and to about 0.03 electron. In our tests such counts followed large changes of a gradient, but not always those of about 10%.", "Where the asymmetry is near 1, Vzz's sign and axis say little.", "The remaining notes are on the crystal's structure and ground state.", "The crystal's relaxation began in space group Pmn2_1 with 6 atoms in the primitive cell, and didn't keep that symmetry.", "Against the structure on which the magnetic orders were first compared, the lowest one's relaxation strains the crystal by up to 5.2% and shifts atoms by up to 0.16 Å.", "Without a U, the gap in r²SCAN of a compound with moments on an open d shell can be several times too narrow."]}, "run_times": {"this_property": ["Our DFT code, r²SCAN single point with electric field gradients (12 atoms, 252 k-points, spin-polarised): 30 s on 16 vCPUs (AMD EPYC).", "Our DFT code, r²SCAN single point (12 atoms, 252 k-points, spin-polarised): 35 s on 16 vCPUs (AMD EPYC).", "Together these used 17 vCPU-minutes."]}}